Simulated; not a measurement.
{"what": "The least recoil energy that knocks PtO off a surface, as in sputtering and in the ion step of plasma atomic layer etching", "surface": "Pt(111), with a quarter layer of O in fcc hollows (2×2)", "kick": "It's given to the group PtO, led by its Pt, with ligands that it shared with its neighbours, along the outward normal. All its atoms get the same velocity, whereas a real collision usually hits one. Of a recoil of the Pt alone, only 92% would be the motion of the group as a whole, so its threshold could be quite different.", "series": "Other records change the material, its ending, the modifier, its coverage, the kicked atoms or the angle.", "method": "Born–Oppenheimer molecular dynamics in plane-wave PAW DFT, with r²SCAN in VASP, a cutoff of 400 eV and no dipole correction. It has a shifted 2×2 mesh, Gaussian smearing of 0.2 eV, whose free energy it follows, and the PAW files O and Pt.", "search": "The kicked atoms are given one common velocity, and the rest start still, at 0 K. Velocity Verlet moves them on VASP's forces, with no thermostat and a time step that keeps each move under about 0.1 Å. As bonds stretch, the electrons are solved again from spin-polarised starts, and a lower state is taken. A trial near the threshold then goes back to about where that state became the lower. The energy that it still gains is added to the outward motion of the kicked atoms and their ligands. A trial ends once the leading atom has turned back, or has come clear, with whatever it carries, by 2.5 Å more than the covalent radii's sum and at least 4 Å, or by 0.8 Å less once it's over the whole slab and pulled by under 0.2 eV/Å. One that does neither in 1.6 ps or 700 steps, or that nears the slab's next image, counts as not leaving. One that is clear counts as leaving if it has energy to spare. That is its kinetic energy along the normal, less the binding that remains and the numerical drift of the total energy, of which a hot molecule, or one with atoms that weren't kicked, is charged only its rise's share. The binding comes from the slab and the fragment calculated apart, each neutral and as it stands. Kicks are tried until one that takes it off and one that doesn't lie within 6%. That assumes that a stronger kick never does less, which can fail where the atom runs into others or can take them with it. Where that seemed likely, a weaker kick was tried too.", "limits": "This is one site and one direction, and counts only the first flight. What leaves is taken to be neutral, and the electrons stay in their lowest state that was found. Their total spin is free to change, which a real flight may be too quick for, and would then cost more. There are no vibrations, which would spread the threshold, and no spin–orbit coupling, which would lower it for a heavy open-shell atom. It isn't the ion energy at which sputtering begins, since an ion passes on only part of its energy, and that has to be turned outwards.", "check_against_measurements": "Three thresholds in r²SCAN were checked against electron-beam damage. A threshold's largest part is the energy to free an atom, which was checked by 24 elements' cohesive energies, without zero-point or spin–orbit terms. In r²SCAN those are a mean of 0.36 eV (6%) off, and the differences between elements 0.51 eV (25%), of which 94% have the right sign. The three thresholds meet the marks that were set beforehand, but those differences miss theirs, of 20%, so a comparison between elemental solids is rough. Pt's own cohesive energy is 5.72 eV, 2.1% under the measured one (Kittel, 2005). Its bonds to other elements weren't checked.", "slab": "Pt₆₄O₄, over 107 Å². The slab was cut from the bulk crystal, with 4 atomic layers. The lowest 2 are held at the bulk's places. Its lattice is r²SCAN+rVV10's, from our DFT code. Its free atoms were relaxed in r²SCAN in VASP, to a largest force of 0.03 eV/Å.", "threshold_in_r²SCAN": {"eV": 7.4, "between_eV": [7.201, 7.597], "found": "as the middle of those two kicks, to within 2.7%", "the_Pt_leaves_just_above_it_as": "Pt"}, "the_kicked_atoms": {"about": "In r²SCAN, before the kick. Bonds are judged by distance, up to 1.25 times the covalent radii's sum, but none is counted between a compound's cations, and only one for an H on a non-metal. Bader's charges scatter by about 0.1 e between like atoms.", "kicked_mass_Da": 211.1, "depth_of_the_Pt_under_the_highest_atom_Å": 1.16, "bonds_to_the_rest_Å": {"Pt–Pt": [2.67, 2.67, 2.72, 2.78, 2.78, 2.88, 2.88, 2.89, 2.89], "O–Pt": [2.02, 2.02]}, "bonds_within_the_group_Å": {"Pt–O": [2.02]}, "Bader_charges_e": {"the_kicked_Pt": 0.23, "the_whole_group": -0.47, "mean_of_the_atoms_that_hold_it": {"Pt": 0.09}}}, "frozen_removal_energy": {"about": "The energy to take the kicked atoms far away with every atom frozen, theirs and the slab's, as single points on the r²SCAN structure. The slab and the free atoms are each neutral, and each the lowest that a few starting spins led to. The other methods start from r²SCAN's electronic states, and only rVV10 has long-range dispersion. Nothing relaxes, so it's more than a desorption energy.", "eV": {"r²SCAN": 7.6, "r²SCAN+rVV10": 8.13, "PBEsol": 8.42, "RPBE": 5.82}, "the_methods": "agree that it costs energy", "spread_eV": 2.6, "spread_%_of_r²SCAN's": 34.2, "moments_in_r²SCAN_μB": {"free PtO": 2, "the slab that is left": 0.0}}, "trials_in_r²SCAN": [{"kick_eV": 6.121, "outcome": "the Pt turned back", "after_fs": 284, "steps_calculated": 96, "highest_rise_of_the_group's_centre_Å": 2.82, "gained_by_changes_of_spin_state_eV": 0.04, "drift_of_the_total_energy_%_of_the_kick": -0.2}, {"kick_eV": 7.201, "outcome": "the Pt turned back", "after_fs": 563, "steps_calculated": 189, "highest_rise_of_the_group's_centre_Å": 3.75, "gained_by_changes_of_spin_state_eV": 0.01, "drift_of_the_total_energy_%_of_the_kick": -1.0}, {"kick_eV": 7.597, "outcome": "Pt leaves", "kicked_atoms_that_the_Pt_left_behind": ["O"], "after_fs": 320, "steps_calculated": 108, "highest_rise_of_the_group's_centre_Å": 4.1, "kinetic_energy_along_the_normal_eV": 0.36, "binding_that_remains_eV": 0.15, "spare_eV": 0.25, "gained_by_changes_of_spin_state_eV": 0.01, "drift_of_the_total_energy_%_of_the_kick": -0.4}, {"kick_eV": 8.876, "outcome": "Pt leaves", "kicked_atoms_that_the_Pt_left_behind": ["O"], "after_fs": 248, "steps_calculated": 84, "highest_rise_of_the_group's_centre_Å": 4.37, "kinetic_energy_along_the_normal_eV": 1.64, "binding_that_remains_eV": 0.16, "spare_eV": 1.48, "gained_by_changes_of_spin_state_eV": 0.04, "drift_of_the_total_energy_%_of_the_kick": 0.0}, {"kick_eV": 10.94, "outcome": "PtO leaves", "after_fs": 185, "steps_calculated": 64, "highest_rise_of_the_group's_centre_Å": 4.31, "kinetic_energy_along_the_normal_eV": 4.02, "binding_that_remains_eV": 0.12, "spare_eV": 3.92, "gained_by_changes_of_spin_state_eV": 0.01, "drift_of_the_total_energy_%_of_the_kick": -0.1}], "the_slowest_flight_that_left": {"about": "In r²SCAN, after the kick of 7.597 eV. The rise, the kinetic energy and the pull are along the normal, for the centre of mass of the kicked atoms with any ligands that hung on them, less any that have broken away. Their moment is that within the PAW spheres, which hold only part of it.", "columns": ["fs", "rise_Å", "kinetic_energy_eV", "the_cell's_potential_energy_eV", "pull_back_eV_per_Å", "moment_μB"], "rows": [[20.04, 0.51, 6.55, 0.75, 3.0, 0.0], [44.04, 1.06, 4.93, 1.35, 2.45, 0.0], [68.04, 1.56, 4.56, 2.66, 0.46, 0.0], [92.04, 2.02, 3.51, 3.55, 3.0, 0.02], [125.04, 2.54, 1.95, 4.88, 2.64, 0.72], [164.04, 3.0, 1.26, 6.15, 1.66, 1.08], [224.04, 3.51, 0.68, 6.66, 0.15, 1.65], [302.03, 4.01, 0.33, 6.8, 1.43, 1.74]], "hardest_pull_eV_per_Å": 3.18, "at_a_rise_of_Å": 2.37, "as_Pt_comes_clear": {"angle_from_the_normal_deg": 7, "kinetic_energy_of_its_sideways_motion_eV": 0.01, "kinetic_energy_of_the_slab_eV": 0.46, "largest_move_of_an_atom_of_the_slab_Å": 0.17}}, "tests_of_the_method": {"The frozen removal energy in r²SCAN on a Γ-centred 3×3 mesh": {"eV": 7.59, "difference_eV": -0.01, "difference_%": -0.2}}, "structure": {"about": "In Å, with atoms counted from 0.", "cell": [[11.102, 0.0, 0.0], [-5.551, 9.615, 0.0], [0.0, 0.0, 22.0]], "symbols": ["Pt", "Pt", "Pt", "Pt", "Pt", "Pt", "Pt", "Pt", "Pt", "Pt", "Pt", "Pt", "Pt", "Pt", "Pt", "Pt", "Pt", "Pt", "Pt", "Pt", "Pt", "Pt", "Pt", "Pt", "Pt", "Pt", "Pt", "Pt", "Pt", "Pt", "Pt", "Pt", "Pt", "Pt", "Pt", "Pt", "Pt", "Pt", "Pt", "Pt", "Pt", "Pt", "Pt", "Pt", "Pt", "Pt", "Pt", "Pt", "Pt", "Pt", "Pt", "Pt", "Pt", "Pt", "Pt", "Pt", "Pt", "Pt", "Pt", "Pt", "Pt", "Pt", "Pt", "Pt", "O", "O", "O", "O"], "positions": [[-4.163, 8.814, 2.0], [0.0, 1.602, 2.0], [-1.388, 4.006, 2.0], [-2.776, 6.41, 2.0], [-1.388, 8.814, 2.0], [2.776, 1.602, 2.0], [1.388, 4.006, 2.0], [0.0, 6.41, 2.0], [1.388, 8.814, 2.0], [5.551, 1.602, 2.0], [4.163, 4.006, 2.0], [2.776, 6.41, 2.0], [4.163, 8.814, 2.0], [8.327, 1.602, 2.0], [6.939, 4.006, 2.0], [5.551, 6.41, 2.0], [-2.776, 8.012, 4.266], [1.388, 0.801, 4.266], [0.0, 3.205, 4.266], [-1.388, 5.609, 4.266], [0.0, 8.012, 4.266], [4.163, 0.801, 4.266], [2.776, 3.205, 4.266], [1.388, 5.609, 4.266], [2.776, 8.012, 4.266], [6.939, 0.801, 4.266], [5.551, 3.205, 4.266], [4.163, 5.609, 4.266], [5.551, 8.012, 4.266], [9.715, 0.801, 4.266], [8.327, 3.205, 4.266], [6.939, 5.609, 4.266], [-1.369, 7.202, 6.649], [2.797, -0.007, 6.521], [1.406, 2.394, 6.649], [0.021, 4.801, 6.521], [1.406, 7.198, 6.521], [5.559, -0.004, 6.526], [4.181, 2.39, 6.521], [2.783, 4.804, 6.526], [4.182, 7.201, 6.648], [8.348, -0.007, 6.521], [6.957, 2.394, 6.649], [5.573, 4.801, 6.521], [6.957, 7.198, 6.521], [11.11, -0.004, 6.526], [9.732, 2.39, 6.521], [8.334, 4.804, 6.526], [-0.04, 6.436, 8.9], [-1.377, 8.747, 8.915], [2.735, 1.628, 8.9], [1.398, 3.939, 8.915], [2.841, 6.437, 8.915], [1.405, 8.806, 8.768], [5.616, 1.629, 8.915], [4.18, 3.998, 8.767], [5.511, 6.436, 8.9], [4.174, 8.746, 8.915], [8.286, 1.628, 8.9], [6.95, 3.939, 8.915], [-2.71, 6.437, 8.915], [-4.147, 8.806, 8.768], [0.065, 1.629, 8.915], [-1.371, 3.999, 8.768], [1.399, 5.604, 10.056], [4.174, 0.797, 10.056], [6.95, 5.604, 10.056], [9.725, 0.797, 10.056]], "held_atoms": [0, 1, 2, 3, 4, 5, 6, 7, 8, 9, 10, 11, 12, 13, 14, 15, 16, 17, 18, 19, 20, 21, 22, 23, 24, 25, 26, 27, 28, 29, 30, 31], "kicked_atoms": [48, 64], "direction_of_the_kick": [0, 0, 1], "moves_of_over_0.2_Å_by_the_end_of_the_trial_at_7.597_eV": {"Pt 48": [-0.09, 0.05, 4.43]}}, "run_times": ["r²SCAN relaxation in VASP (68 atoms): 1,677 s on 32 vCPUs (AMD EPYC).", "single point in VASP (r²SCAN), 7 runs (66 to 68 atoms): 318 to 1,472 s each on 32 vCPUs (AMD EPYC, Intel Xeon).", "single points of a free atom or molecule in VASP, in several spin states (r²SCAN), 3 runs (1 to 2 atoms): 82 to 563 s each on 16 vCPUs (AMD EPYC).", "a leg of a r²SCAN trajectory in VASP, 23 runs (68 atoms): 1,619 to 11,744 s each on 32 vCPUs (AMD EPYC, Intel Xeon).", "single points in VASP (r²SCAN, r²SCAN+rVV10, PBEsol, RPBE), 2 runs (66 to 68 atoms): 778 to 923 s each on 32 vCPUs (Intel Xeon).", "single points of a free atom or molecule in VASP, in several spin states (r²SCAN, r²SCAN+rVV10, PBEsol, RPBE) (2 atoms): 231 s on 16 vCPUs (AMD EPYC).", "r²SCAN single point in VASP, with Bader's charges by critic2 (68 atoms): 404 s on 32 vCPUs (Intel Xeon)."]}